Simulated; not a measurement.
{"formula": "C16H14N4", "space_group": "P-1", "property": "effective masses", "method": {"name": "r²SCAN+rVV10 without spin–orbit coupling or phonons, as the bare bands' conductivity masses, averaged over each edge's carriers at 300 K", "program": "The DFT code and BoltzTraP2 26.3.1"}, "notes": ["A carrier's mass is the harmonic mean over directions.", "The distance to the next band is the least at one k-point, among the states within 0.1 eV of the edge.", "Coordinates of k are in the reciprocal axes of the conventional cell.", "The remaining notes are on the crystal's structure and ground state.", "In a crystal of molecules, the gap in r²SCAN+rVV10 was typically 35 to 45% narrower than by G₀W₀ in our tests."], "values": {"electron_mass_mₑ": 7.9, "electron_masses_by_direction_mₑ": {"at 14° from [111]": 4.6, "at 10° from a": 11, "at 8° from [01−1]": 14}, "electron_density_of_states_mass_mₑ": 9.6, "effective_density_of_conduction_states_at_300_K_per_cm3": 7.4e+20, "conduction_bottom_at": "Γ", "distance_to_the_next_conduction_band_eV": 0.01, "hole_mass_mₑ": 7.4, "hole_masses_by_direction_mₑ": {"at 13° from [101]": 3.0, "at 9° from the normal to the ac plane": 19, "at 21° from a": 48}, "hole_density_of_states_mass_mₑ": 12, "effective_density_of_valence_states_at_300_K_per_cm3": 1.1e+21, "valence_top_at": "zone-boundary point k = (0.5, 0, −0.5)", "distance_to_the_next_valence_band_eV": 0.01}, "structure": {"cell": {"a": 7.433, "b": 8.769, "c": 10.249, "alpha": 103.21, "beta": 97.76, "gamma": 102.97}, "sites": [["C", "2i", -0.0034, 0.3377, 0.4673], ["C", "2i", 0.0069, 0.5823, 0.6344], ["C", "2i", 0.0042, 0.4178, 0.6035], ["C", "2i", 0.097, 0.3753, 0.8316], ["C", "2i", 0.1571, 0.2973, 0.0295], ["C", "2i", 0.2244, 0.5286, 0.8927], ["C", "2i", 0.2608, 0.0924, 0.5509], ["C", "2i", 0.2798, 0.4463, 0.099], ["C", "2i", 0.3138, 0.5634, 0.027], ["C", "2i", 0.3064, 0.9645, 0.9652], ["C", "2i", 0.3264, 0.0832, 0.3365], ["C", "2i", 0.3917, 0.006, 0.1034], ["C", "2i", 0.4024, 0.2335, 0.6118], ["C", "2i", 0.4119, 0.9584, 0.8636], ["C", "2i", 0.4689, 0.2296, 0.3887], ["C", "2i", 0.493, 0.6966, 0.4728], ["H", "2i", -0.0019, 0.2112, 0.4419], ["H", "2i", 0.0048, 0.6467, 0.7375], ["H", "2i", 0.0668, 0.7942, 0.3379], ["H", "2i", 0.1305, 0.2008, 0.0804], ["H", "2i", 0.1504, 0.9128, 0.1703], ["H", "2i", 0.17, 0.0377, 0.6118], ["H", "2i", 0.1547, 0.9393, 0.9373], ["H", "2i", 0.2541, 0.6178, 0.836], ["H", "2i", 0.3477, 0.4679, 0.2042], ["H", "2i", 0.3412, 0.9297, 0.7581], ["H", "2i", 0.3831, 0.5838, 0.432], ["H", "2i", 0.4118, 0.6817, 0.0741], ["H", "2i", 0.4254, 0.2881, 0.7206], ["H", "2i", 0.4543, 0.7157, 0.6788], ["N", "2i", -0.0009, 0.3278, 0.6997], ["N", "2i", 0.0664, 0.2609, 0.9002], ["N", "2i", 0.2224, 0.0171, 0.4175], ["N", "2i", 0.277, 0.0016, 0.2004]], "relaxed_in": "r²SCAN+rVV10", "starting_structure": "a measured one from the Crystallography Open Database"}, "ground_state": {"method": "r²SCAN+rVV10", "program": "dft", "energy_above_hull_meV_per_atom": 183, "magnetic_order": "none"}, "notes_on_the_results": {"notes": ["The conduction band comes within 0.02 eV of its bottom at the zone-boundary point k = (0.5, 0, −0.5) too.", "The remaining notes are on the crystal's structure and ground state.", "Its volume ends 6% smaller than in the measured structure from which it began. The calculation leaves out thermal and zero-point expansion."], "on_the_method": {"known_error": "We have no test on crystals of molecules or on bands as narrow as its electrons' and holes', whose masses depend strongly on the functional, and whose real carriers often hop as small polarons."}}, "run_times": {"this_property": ["r²SCAN+rVV10 single point with band energies, 6 runs (68 atoms, 18 k-points): from 7 s (bands at 1 k-point) to 63 s (bands at 320 k-points) on 16 vCPUs, summing to 2.9 min.", "BoltzTraP2, band interpolation and Boltzmann transport (68 atoms, 7 bands, 581 irreducible k-points): 6 s on 4 vCPUs (AMD EPYC).", "Together these used 46 vCPU-minutes."]}}